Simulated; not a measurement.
{"formula": "C13H24ClNO", "space_group": "P-1", "property": "spin–orbit splittings at the band edges", "method": {"name": "r²SCAN with spin–orbit coupling", "program": "dft", "known_error": "In our tests on 11 semiconductors with no atom heavier than tellurium, r²SCAN's split-off energies were typically 5% under the measured ones (in Carrier and Wei, arXiv:cond-mat/0403409), while its gaps are usually too narrow, and its spin splittings have had only one test against measurement (Sakano et al., arXiv:1205.3005)."}, "notes": ["The bands, and so the gap, were made self-consistent with spin–orbit coupling, with no atom moved.", "The crystal has an inversion, which with time reversal keeps every level twofold, so no band's spins are split.", "Coordinates of k are in the reciprocal axes of the conventional cell.", "The remaining notes are on the crystal's structure and ground state.", "In a crystal of molecules, the gap in r²SCAN+rVV10 was typically 35 to 45% narrower than by G₀W₀ in our tests."], "values": {"r²SCAN_gap_without_the_coupling_eV": 4.22, "r²SCAN_gap_with_the_coupling_eV": 4.21, "valence_top_at": "near k = (0.29, −0.25, 0.21)", "conduction_bottom_at": "near k = (0.58, 0.33, 0.42)", "valence_spin_splitting_meV": 0, "valence_spin_splitting_coefficient_α_eV_Å": 0, "conduction_spin_splitting_meV": 0, "conduction_spin_splitting_coefficient_α_eV_Å": 0}, "structure": {"cell": {"a": 8.042, "b": 8.375, "c": 10.687, "alpha": 80.85, "beta": 78.66, "gamma": 69.06}, "sites": [["C", "2i", 0.0292, 0.3189, 0.3422], ["C", "2i", 0.0873, 0.1866, 0.9122], ["C", "2i", 0.1488, 0.1559, 0.0296], ["C", "2i", 0.1593, 0.3991, 0.2589], ["C", "2i", 0.1825, 0.2469, 0.8031], ["C", "2i", 0.3072, 0.1837, 0.0393], ["C", "2i", 0.3386, 0.277, 0.8122], ["C", "2i", 0.3342, 0.702, 0.8486], ["C", "2i", 0.3795, 0.1344, 0.1641], ["C", "2i", 0.4016, 0.2436, 0.9291], ["C", "2i", 0.4162, 0.3185, 0.4576], ["C", "2i", 0.4134, 0.1964, 0.3689], ["C", "2i", 0.4645, 0.3913, 0.1742], ["H", "2i", 0.0336, 0.8375, 0.0965], ["H", "2i", 0.0433, 0.194, 0.3151], ["H", "2i", 0.0405, 0.3034, 0.4437], ["H", "2i", 0.0773, 0.1051, 0.1143], ["H", "2i", 0.1073, 0.596, 0.6689], ["H", "2i", 0.0701, 0.0393, 0.6047], ["H", "2i", 0.1257, 0.4388, 0.162], ["H", "2i", 0.1356, 0.2659, 0.7116], ["H", "2i", 0.1585, 0.5126, 0.2973], ["H", "2i", 0.1887, 0.9125, 0.5043], ["H", "2i", 0.2693, 0.6073, 0.8903], ["H", "2i", 0.2856, 0.4178, 0.4802], ["H", "2i", 0.2806, 0.7634, 0.7601], ["H", "2i", 0.317, 0.0483, 0.2265], ["H", "2i", 0.2944, 0.7994, 0.9157], ["H", "2i", 0.3225, 0.1262, 0.4133], ["H", "2i", 0.4181, 0.3191, 0.7282], ["H", "2i", 0.4112, 0.4461, 0.0847], ["H", "2i", 0.4295, 0.4971, 0.2331], ["H", "2i", 0.4554, 0.2409, 0.5459], ["H", "2i", 0.4521, 0.8962, 0.653], ["H", "2i", 0.5168, 0.3806, 0.4208], ["H", "2i", 0.4696, 0.7433, 0.0685], ["H", "2i", 0.5241, 0.0669, 0.149], ["O", "2i", 0.1942, 0.9687, 0.5759], ["N", "2i", 0.3536, 0.2813, 0.2416], ["Cl", "2i", 0.2004, 0.8004, 0.3249]], "relaxed_in": "r²SCAN+rVV10", "starting_structure": "a measured one from the Crystallography Open Database"}, "ground_state": {"method": "r²SCAN+rVV10", "program": "dft", "energy_above_hull_meV_per_atom": 109, "magnetic_order": "none"}, "notes_on_the_results": {"notes": ["Without the coupling, the valence edge at the zone-boundary point k = (0.5, 0, 0.5) has three levels within 102 meV. With it, the second pair of levels there lies 61 meV lower than the first, and the third 115 meV lower. The closest fit to one threefold level has a split-off energy of 55 meV. That doesn't count as a value, since without the coupling another level lies only 85 meV beyond them, and may be among those pairs.", "Without the coupling, the conduction edge isn't a threefold level that lies clear of the other bands, so it gets no split-off energy.", "The remaining notes are on the crystal's structure and ground state.", "Its volume ends 5% smaller than in the measured structure from which it began. The calculation leaves out thermal and zero-point expansion."]}, "run_times": {"this_property": ["r²SCAN single point, 2 runs (80 atoms): 10 s (18 k-points) and 26 s (60 k-points) on 16 vCPUs (Intel Xeon).", "r²SCAN single point with band energies, 2 runs (80 atoms, 18 k-points): 17 s (bands at 92 k-points) and 36 s (bands at 96 k-points) on 16 vCPUs.", "r²SCAN+SOC single point with band energies (80 atoms, 18 k-points, with a search for the band edges over many further k-points): 74 s on 16 vCPUs (Intel Xeon).", "Together these used 43 vCPU-minutes."]}}